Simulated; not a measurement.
{"formula": "CaMnTeO6", "space_group": "P-31c", "property": "dielectric response", "method": {"name": "r²SCAN+U (U = 1.7 eV on Mn) finite displacements for the vibrations and the Born charges, by forces and Berry phases, and HSE06 perturbation theory for the electronic permittivity, at 0 K, in its magnetic order and averaged over that order's domains", "program": "dft", "known_error": "In our tests of this method on magnetic insulators in which HSE06 gave a value, most of them with a U, the electronic permittivity was typically 5% from the measured one (12 crystals, whose mean errors reached 10%), and the static one typically 7% (15, many measured at room temperature, whose mean errors reached 21%)."}, "notes": ["Perturbation theory here doesn't take r²SCAN with spin, so the electronic permittivity is HSE06's, on the same structure.", "The indices and the reflectance, at normal incidence, hold well below the gap and above the vibrations, and the polarisability is by Clausius and Mossotti's relation. A single permittivity is a mean over directions, and the single index and the reflectance follow from the mean electronic permittivity. The principal indices are listed lowest first, and the birefringence is their spread.", "Tensors have x along a and y in the plane of a and b, and a Born tensor is that of the atom at its site's listed position, with a row for each direction of the field.", "The listed frequencies are harmonic, at Γ and transverse, with each degenerate set given once. Stability away from Γ wasn't calculated.", "The values leave out spin–orbit coupling.", "The remaining notes are on the crystal's structure and ground state.", "In our tests on oxides, the gap in r²SCAN with a U missed measured ones by 0.5 eV on average, and was about as often too wide as too narrow.", "r²SCAN+U can choose the wrong magnetic order, or give one to a crystal that really has none."], "structure": {"cell": {"a": 5.051, "c": 10.109}, "sites": [["Ca", "2b", 0, 0, 0], ["Mn", "2c", "1/3", "2/3", 0.25], ["Te", "2d", "2/3", "1/3", 0.25], ["O", "12i", 0.0032, 0.3733, 0.145]], "relaxed_in": "r²SCAN+U (U = 1.7 eV on Mn)", "starting_structure": "a calculated one from the Alexandria database"}, "values": {"static_permittivity": 10.4, "electronic_permittivity": 3.98, "ionic_permittivity": 6.39, "refractive_index": 2.0, "principal_refractive_indices": [1.745, 2.11, 2.11], "birefringence": 0.365, "reflectance_below_the_gap": 0.111, "electronic_polarisability_Å3_per_formula_unit": 13.3, "static_permittivity_tensor": [[12.0, 0, 0], [0, 12.0, 0], [0, 0, 7.06]], "electronic_permittivity_tensor": [[4.45, 0, 0], [0, 4.45, 0], [0, 0, 3.05]], "born_charges_e": [{"site": "Ca", "mean": 2.75, "tensor": [[2.49, 0.13, 0], [-0.13, 2.49, 0], [0, 0, 3.28]]}, {"site": "Mn", "mean": 3.61, "tensor": [[4.38, 0, 0], [0, 4.38, 0], [0, 0, 2.05]]}, {"site": "Te", "mean": 4.89, "tensor": [[6.07, 0, 0], [0, 6.07, 0], [0, 0, 2.54]]}, {"site": "O", "mean": -1.87, "tensor": [[-2.21, -0.59, -0.08], [-0.84, -2.1, -0.53], [0.1, -0.5, -1.31]]}], "infrared_active_frequencies_cm-1": [175, 192, 193, 214, 228, 300, 335, 393, 489, 522, 577, 595, 640, 692], "permittivity_that_each_adds": [0.0, 0.64, 1.19, 0.2, 0.22, 0.2, 1.16, 0.01, 1.89, 0.37, 0.05, 0.13, 0.24, 0.06], "other_optical_frequencies_cm-1": [75, 114, 204, 248, 280, 292, 334, 343, 349, 398, 493, 524, 578, 603, 629, 634, 697, 700, 704, 721], "highest_polar_longitudinal_frequency_cm-1": 739}, "ground_state": {"method": "r²SCAN+U", "program": "dft", "energy_above_hull_meV_per_atom": 0, "magnetic_order": "antiferromagnetic"}, "notes_on_the_results": {"notes": ["Of the 6.39 that the ions add to the mean permittivity, 1.89 comes from the vibration at 489 cm⁻¹ (kinetic energy 78% O and 21% Mn), 1.19 from that at 193 cm⁻¹ (86% Ca) and 1.16 from that at 335 cm⁻¹ (77% O and 22% Te). The lowest vibration that adds 0.1 or more is at 192 cm⁻¹ (43% O, 32% Ca and 17% Mn), and adds 0.64. The polar vibrations' mean frequency, weighted by what each adds and taken over inverse squares, is 280 cm⁻¹.", "The lowest optical vibration's kinetic energy is 47% Te, 33% O and 20% Mn, and the highest one's 72% O, 16% Mn and 11% Te.", "The structure's symmetry forbids piezoelectricity.", "For comparison, the crystal was relaxed again and calculated wholly in PBEsol, with a U of 3.9 eV on Mn. Its volume there is 0.1% smaller. Its gap on the k-mesh is then 2.49 eV. That gives a mean electronic permittivity of 4.61 and a static one of 11.3, with the lowest vibration at 73 cm⁻¹. That relaxation, and any run in PBEsol with phonons or Berry phases, count in this record's times, but not in its values."]}, "run_times": {"this_property": ["r²SCAN+U finite-difference Γ-point phonons with their ground state (36 atoms, 24 k-points, spin-polarised): 14 min on 16 vCPUs (Intel Xeon).", "r²SCAN+U single point with Berry-phase polarisation, 28 runs (36 atoms, 45 k-points, spin-polarised): 17 to 87 s each on 16 vCPUs (Intel Xeon), summing to 29 min.", "HSE06 single point (36 atoms, 6 k-points, spin-polarised): 52 s on 16 vCPUs (Intel Xeon).", "HSE06 DFPT permittivity and Born charges with their ground state (36 atoms, 6 k-points, further k-points of its own for the field's response, spin-polarised): 9.7 min on 32 vCPUs (Intel Xeon).", "PBEsol+U single point (36 atoms, 24 k-points, spin-polarised): 34 s on 4 vCPUs (Intel Xeon).", "PBEsol+U single point (36 atoms, 90 k-points, spin-polarised): 45 s on 16 vCPUs (Intel Xeon).", "PBEsol+U relaxation (36 atoms, 24 k-points, spin-polarised, 6 steps): 24 s on 16 vCPUs (Intel Xeon).", "PBEsol+U single point with band energies, 3 runs (36 atoms, 90 k-points, spin-polarised): from 33 s (bands at 15 k-points) to 66 s (bands at 75 k-points) on 16 vCPUs (Intel Xeon), summing to 2.7 min.", "PBEsol+U DFPT Γ-point phonons, permittivity and Born charges with their ground state (36 atoms, 45 k-points, further k-points of its own for the field's response, spin-polarised): 11 min on 16 vCPUs (Intel Xeon).", "Together these used 21 vCPU-hours."]}}